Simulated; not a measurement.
{"material": "amorphous In₀.₈Ta₀.₂O₁.₇ on AlGaAs₂", "family": "amorphous insulators on silicon, germanium and other cubic channels", "design": {"channel": "AlGaAs2", "host": "In", "guest": "Ta", "share": 0.2, "nitrogen": 0}, "what": "one periodic stack of amorphous In₀.₈Ta₀.₂O₁.₇ and AlGaAs₂(001), with two interfaces", "formula": "Al24Ga24In40Ta10As40O97", "method": "A stack is periodic, with two abrupt interfaces on AlGaAs₂(001), and has no native oxide, interlayer, hydrogen or fixed charge. Both of the channel's faces end in Al and Ga. The insulator has just enough extra anions to take the electrons of the faces' cut bonds. The channel is an unstrained, ordered cell of eight atoms, and not a random alloy. The insulator was melted and quenched between the faces by the learned potential PET-MAD, with every mass set to 25 u, under restraints that keep the channel whole, its back bonds free of anions, the anions apart and the film unpolarised. Then r²SCAN relaxed it for up to about eight steps at one k-point, with the channel's inner planes held, and lined up the two sides by the potentials at their atoms. The insulator's edges are medians over 6 cells of the glass alone, which PET-MAD quenched and r²SCAN relaxed. They are from PBE0 with 1/ε∞ of exact exchange, in one snapshot of PET-MAD's zero-point and 300 K vibrations. The channel's edges are HSE06's at r²SCAN's lattice, with the valence edge raised as spin–orbit coupling raises r²SCAN's. The code is our DFT code, but for the channel's lattice and spin–orbit shift and the glass's ε∞, which are VASP's.", "check_against_measurements": {"summary": "This method failed its check, against internal photoemission from one group on 12 channels and photoemission from seven groups on silicon. Between channels, a change in the insulator's conduction edge over the channel's valence edge was 0.68 eV off (root mean square), where 0.5 was allowed and predicting no change gives 0.70. A change of insulator was 0.69 eV off for electrons, against 0.64, and 0.87 for holes, against 0.92. Without silica, both were about twice as far off as predicting no change. Against internal photoemission, the conduction edges of insulators other than silica lay 0.5 eV too low on silicon, on average, and 0.5 eV too high on germanium. Barriers for holes were 0.7 eV too high on average, and Al₂O₃'s and HfO₂'s on silicon 0.9 to 2.3 eV too high. Nine of the alloy channels weren't compared, SiGe among them. The channel's gap, which the barrier for electrons subtracts, is unchecked, as are the density, the permittivity and the bonds.", "properties": {}}, "caveats": ["The potential feels no long-range field, and it sets where the ions near the interface end up, and so the interface's dipole. Melting eight pairs again in r²SCAN moved their mean barriers by up to 0.7 eV, and the standard errors leave that out.", "A stack has a gap if r²SCAN gives it over 0.3 eV at its one k-point. The others are averaged in, and the mean is unsound if they are the majority.", "By our own rule, a cell is partly crystallised if its cations' strongest Bragg peak is over half a perfect crystal's. Glassy ones have 0.15 to 0.4 of it, and some lie between.", "The hybrid's gaps of these glasses can miss those of real films by about 2 eV either way. Silica's is 9.9 eV against a measured 8.9 (Afanas'ev and Stesmans, 2000)."], "this_stack": {"electron_barrier_ev": null, "hole_barrier_ev": null, "r2scan_gap_at_one_k_point_ev": 0.097}, "mean_of_all_stacks": {"electron_barrier_ev": null, "hole_barrier_ev": null, "percent_with_a_gap": 40.0}, "partly_crystallised": false, "strongest_bragg_peak_of_the_cations": 0.188, "mean_atom_of_the_channel_faces": {"bonds_to_insulator_anions": 2.25, "bonds_to_insulator_cations": 0.25, "bonds_along_the_face": 0.0, "share_with_under_four_bonds": 0.0}, "largest_force_left_ev_angstrom": 0.151, "quench_ps": 14.1, "structure_from_learned_potential": {"lattice_angstrom": [[11.347, 0.0, 0.0], [0.0, 11.347, 0.0], [0.0, 0.0, 31.932]], "sites_fractional": [["Al", 0.0083, 0.962, 0.4559], ["Ga", 0.2509, 0.262, 0.4489], ["Al", 0.9544, 0.4818, 0.4472], ["Ga", 0.2859, 0.7425, 0.4369], ["Al", 0.4982, 0.9565, 0.4637], ["Ga", 0.771, 0.236, 0.4317], ["Al", 0.5101, 0.4335, 0.4615], ["Ga", 0.7712, 0.7619, 0.4305], ["As", 0.1196, 0.3857, 0.404], ["As", 0.3776, 0.121, 0.4064], ["As", 0.1347, 0.8677, 0.4012], ["As", 0.4009, 0.6047, 0.3986], ["As", 0.6265, 0.3685, 0.399], ["As", 0.9021, 0.1045, 0.3958], ["As", 0.6203, 0.8862, 0.3995], ["As", 0.8798, 0.616, 0.3933], ["Al", 0.0067, 0.2535, 0.3566], ["Ga", 0.2544, 0.0071, 0.3585], ["Al", 0.0068, 0.752, 0.3549], ["Ga", 0.2515, 0.5021, 0.3577], ["Al", 0.4922, 0.2438, 0.3577], ["Ga", 0.7529, 0.0044, 0.3551], ["Al", 0.5014, 0.7505, 0.3558], ["Ga", 0.7437, 0.4958, 0.3538], ["As", 0.1246, 0.125, 0.3109], ["As", 0.3754, 0.375, 0.3109], ["As", 0.1246, 0.625, 0.3109], ["As", 0.3754, 0.875, 0.3109], ["As", 0.6246, 0.125, 0.3109], ["As", 0.8754, 0.375, 0.3109], ["As", 0.6246, 0.625, 0.3109], ["As", 0.8754, 0.875, 0.3109], ["Al", 0.0, 0.0, 0.2665], ["Ga", 0.25, 0.25, 0.2665], ["Al", 0.0, 0.5, 0.2665], ["Ga", 0.25, 0.75, 0.2665], ["Al", 0.5, 0.0, 0.2665], ["Ga", 0.75, 0.25, 0.2665], ["Al", 0.5, 0.5, 0.2665], ["Ga", 0.75, 0.75, 0.2665], ["As", 0.1246, 0.375, 0.2221], ["As", 0.3754, 0.125, 0.2221], ["As", 0.1246, 0.875, 0.2221], ["As", 0.3754, 0.625, 0.2221], ["As", 0.6246, 0.375, 0.2221], ["As", 0.8754, 0.125, 0.2221], ["As", 0.6246, 0.875, 0.2221], ["As", 0.8754, 0.625, 0.2221], ["Al", 0.0, 0.25, 0.1777], ["Ga", 0.25, 0.0, 0.1777], ["Al", 0.0, 0.75, 0.1777], ["Ga", 0.25, 0.5, 0.1777], ["Al", 0.5, 0.25, 0.1777], ["Ga", 0.75, 0.0, 0.1777], ["Al", 0.5, 0.75, 0.1777], ["Ga", 0.75, 0.5, 0.1777], ["As", 0.1246, 0.125, 0.1333], ["As", 0.3754, 0.375, 0.1333], ["As", 0.1246, 0.625, 0.1333], ["As", 0.3754, 0.875, 0.1333], ["As", 0.6246, 0.125, 0.1333], ["As", 0.8754, 0.375, 0.1333], ["As", 0.6246, 0.625, 0.1333], ["As", 0.8754, 0.875, 0.1333], ["Al", 0.0019, 0.9998, 0.0902], ["Ga", 0.246, 0.254, 0.0851], ["Al", 0.0055, 0.4979, 0.0874], ["Ga", 0.2528, 0.7412, 0.0875], ["Al", 0.4924, 0.0094, 0.0881], ["Ga", 0.7404, 0.2595, 0.0887], ["Al", 0.5024, 0.4989, 0.0871], ["Ga", 0.745, 0.7532, 0.0892], ["As", 0.1227, 0.3794, 0.0362], ["As", 0.3652, 0.1273, 0.0397], ["As", 0.1083, 0.8572, 0.0462], ["As", 0.3802, 0.6233, 0.0403], ["As", 0.6102, 0.3669, 0.0424], ["As", 0.8871, 0.1406, 0.0509], ["As", 0.6243, 0.8879, 0.0476], ["As", 0.8731, 0.623, 0.0475], ["Al", 0.9661, 0.2678, 0.9946], ["Ga", 0.251, 0.9595, 0.0064], ["Al", 0.9572, 0.764, 0.9996], ["Ga", 0.2733, 0.4847, 0.9905], ["Al", 0.4492, 0.2365, 0.9755], ["Ga", 0.7722, 0.0097, 0.0105], ["Al", 0.4911, 0.7783, 0.0014], ["Ga", 0.765, 0.4795, 0.007], ["O", 0.9483, 0.7317, 0.8672], ["O", 0.9341, 0.9507, 0.8969], ["O", 0.7364, 0.5362, 0.9525], ["O", 0.5697, 0.7332, 0.9585], ["O", 0.3557, 0.9447, 0.7853], ["In", 0.6677, 0.8386, 0.7], ["O", 0.7178, 0.3991, 0.6984], ["O", 0.7745, 0.2291, 0.8908], ["O", 0.7339, 0.758, 0.8938], ["O", 0.914, 0.3898, 0.5445], ["O", 0.2421, 0.6721, 0.4906], ["In", 0.8314, 0.4507, 0.6507], ["O", 0.42, 0.5089, 0.722], ["In", 0.7821, 0.2135, 0.6003], ["O", 0.4628, 0.7974, 0.7175], ["O", 0.6718, 0.6615, 0.7317], ["In", 0.5367, 0.4487, 0.6098], ["O", 0.7067, 0.3937, 0.6048], ["O", 0.8951, 0.916, 0.6298], ["In", 0.1516, 0.5655, 0.8789], ["O", 0.2972, 0.4833, 0.8502], ["O", 0.9706, 0.1659, 0.5684], ["O", 0.1871, 0.2633, 0.6699], ["In", 0.9634, 0.0933, 0.777], ["In", 0.7069, 0.3659, 0.9281], ["O", 0.6428, 0.344, 0.7806], ["Ta", 0.59, 0.7083, 0.5121], ["O", 0.8558, 0.8196, 0.7094], ["O", 0.3822, 0.3741, 0.968], ["O", 0.7652, 0.4764, 0.869], ["O", 0.1936, 0.9608, 0.9468], ["O", 0.2103, 0.4325, 0.7459], ["O", 0.1983, 0.1888, 0.5819], ["In", 0.7977, 0.3045, 0.7476], ["O", 0.5753, 0.9454, 0.9168], ["In", 0.2789, 0.8275, 0.5237], ["Ta", 0.8563, 0.8505, 0.84], ["In", 0.0651, 0.6048, 0.6479], ["O", 0.1465, 0.1885, 0.4885], ["O", 0.9891, 0.4816, 0.6906], ["O", 0.2525, 0.5345, 0.9352], ["In", 0.5114, 0.7556, 0.6065], ["In", 0.598, 0.4828, 0.7363], ["O", 0.3751, 0.8609, 0.4671], ["O", 0.769, 0.7523, 0.8039], ["O", 0.8493, 0.3555, 0.9803], ["O", 0.7521, 0.9833, 0.8503], ["O", 0.2402, 0.5668, 0.6637], ["In", 0.3217, 0.5151, 0.5147], ["In", 0.0648, 0.2646, 0.6182], ["O", 0.8527, 0.8721, 0.99], ["Ta", 0.5525, 0.7383, 0.8985], ["O", 0.4822, 0.1101, 0.7637], ["O", 0.8996, 0.2771, 0.6437], ["In", 0.8511, 0.6664, 0.7547], ["In", 0.19, 0.1453, 0.9327], ["O", 0.6073, 0.9049, 0.761], ["O", 0.8874, 0.8552, 0.4604], ["O", 0.545, 0.1123, 0.8436], ["In", 0.6294, 0.1198, 0.9054], ["O", 0.3624, 0.3806, 0.4692], ["O", 0.0259, 0.6249, 0.7557], ["O", 0.7133, 0.6764, 0.4759], ["O", 0.8806, 0.6198, 0.63], ["O", 0.3975, 0.0814, 0.6215], ["In", 0.8076, 0.7676, 0.602], ["O", 0.1175, 0.1607, 0.8759], ["Ta", 0.9805, 0.8969, 0.6775], ["In", 0.3541, 0.2645, 0.5913], ["O", 0.1494, 0.1286, 0.7746], ["Ta", 0.0341, 0.5004, 0.5496], ["In", 0.1119, 0.063, 0.5417], ["In", 0.8609, 0.6109, 0.9096], ["In", 0.0765, 0.8364, 0.9097], ["In", 0.7668, 0.8994, 0.9314], ["O", 0.8828, 0.3449, 0.4585], ["O", 0.7878, 0.1233, 0.7596], ["O", 0.559, 0.0022, 0.6894], ["In", 0.3736, 0.669, 0.6857], ["O", 0.127, 0.0092, 0.649], ["O", 0.9448, 0.2229, 0.8284], ["O", 0.5197, 0.2294, 0.5682], ["O", 0.8647, 0.4736, 0.776], ["O", 0.5434, 0.347, 0.8872], ["O", 0.4759, 0.0811, 0.4965], ["In", 0.6638, 0.0504, 0.7971], ["O", 0.9769, 0.5744, 0.4908], ["O", 0.3854, 0.8835, 0.9881], ["O", 0.0229, 0.1881, 0.9529], ["O", 0.5292, 0.8046, 0.8418], ["O", 0.1026, 0.8996, 0.5015], ["O", 0.0012, 0.0284, 0.7152], ["O", 0.0812, 0.4296, 0.8121], ["In", 0.1576, 0.1253, 0.7099], ["In", 0.5764, 0.1335, 0.6427], ["In", 0.6119, 0.4337, 0.8366], ["O", 0.4382, 0.7566, 0.5472], ["O", 0.3543, 0.8221, 0.6378], ["O", 0.502, 0.5695, 0.4925], ["In", 0.7801, 0.9803, 0.5071], ["O", 0.3534, 0.7031, 0.7869], ["O", 0.6579, 0.826, 0.635], ["In", 0.9341, 0.1399, 0.8913], ["O", 0.9577, 0.9257, 0.8043], ["O", 0.3899, 0.7811, 0.9044], ["O", 0.8437, 0.8409, 0.5441], ["O", 0.1578, 0.4332, 0.522], ["O", 0.3698, 0.1411, 0.9397], ["In", 0.3906, 0.9547, 0.9259], ["O", 0.5307, 0.5816, 0.886], ["O", 0.0769, 0.4529, 0.6059], ["O", 0.3099, 0.009, 0.6973], ["O", 0.5032, 0.6052, 0.642], ["O", 0.235, 0.9422, 0.5721], ["O", 0.1798, 0.745, 0.868], ["O", 0.5911, 0.2326, 0.956], ["O", 0.4347, 0.3282, 0.6474], ["O", 0.7608, 0.064, 0.9557], ["O", 0.9934, 0.4881, 0.8921], ["Ta", 0.0397, 0.4586, 0.7488], ["Ta", 0.2807, 0.9701, 0.6307], ["In", 0.4019, 0.4551, 0.9053], ["O", 0.3887, 0.4425, 0.5696], ["In", 0.976, 0.7526, 0.5114], ["O", 0.9451, 0.0646, 0.4925], ["In", 0.9713, 0.2488, 0.506], ["O", 0.6555, 0.6778, 0.5637], ["O", 0.33, 0.9939, 0.8629], ["O", 0.7193, 0.1172, 0.5487], ["O", 0.3262, 0.2366, 0.8242], ["O", 0.0867, 0.7756, 0.6696], ["In", 0.1437, 0.2586, 0.8214], ["In", 0.9108, 0.4069, 0.8389], ["Ta", 0.4416, 0.9683, 0.7317], ["In", 0.299, 0.4028, 0.686], ["Ta", 0.3951, 0.092, 0.8192], ["In", 0.3364, 0.5243, 0.7872], ["O", 0.9965, 0.7123, 0.9504], ["O", 0.6063, 0.8788, 0.4981], ["O", 0.5929, 0.3371, 0.4935], ["O", 0.7018, 0.1286, 0.4701], ["In", 0.3305, 0.8112, 0.8384], ["O", 0.0461, 0.6664, 0.564], ["O", 0.5304, 0.5479, 0.7954], ["In", 0.5563, 0.7321, 0.7838], ["Ta", 0.5878, 0.1875, 0.5166], ["O", 0.9831, 0.2932, 0.7438]]}, "structure_after_r2scan": {"lattice_angstrom": [[11.347, 0.0, 0.0], [0.0, 11.347, 0.0], [0.0, 0.0, 31.932]], "sites_fractional": [["Al", 0.0067, 0.9642, 0.4567], ["Ga", 0.2493, 0.2663, 0.4514], ["Al", 0.9521, 0.4845, 0.448], ["Ga", 0.283, 0.7427, 0.4384], ["Al", 0.4981, 0.9534, 0.4659], ["Ga", 0.7691, 0.2387, 0.4327], ["Al", 0.5079, 0.4345, 0.4625], ["Ga", 0.7708, 0.7633, 0.4322], ["As", 0.1194, 0.3862, 0.4041], ["As", 0.3708, 0.1264, 0.4057], ["As", 0.1335, 0.868, 0.4021], ["As", 0.3976, 0.606, 0.3994], ["As", 0.6253, 0.3712, 0.3997], ["As", 0.9001, 0.106, 0.3967], ["As", 0.6192, 0.8873, 0.4006], ["As", 0.878, 0.6176, 0.3938], ["Al", 0.0062, 0.253, 0.3568], ["Ga", 0.2532, 0.0042, 0.3582], ["Al", 0.0062, 0.7521, 0.3553], ["Ga", 0.2514, 0.5018, 0.3576], ["Al", 0.494, 0.2448, 0.3577], ["Ga", 0.7528, 0.0041, 0.3555], ["Al", 0.5012, 0.75, 0.3565], ["Ga", 0.7439, 0.4959, 0.3539], ["As", 0.1246, 0.125, 0.3109], ["As", 0.3754, 0.375, 0.3109], ["As", 0.1246, 0.625, 0.3109], ["As", 0.3754, 0.875, 0.3109], ["As", 0.6246, 0.125, 0.3109], ["As", 0.8754, 0.375, 0.3109], ["As", 0.6246, 0.625, 0.3109], ["As", 0.8754, 0.875, 0.3109], ["Al", 0.0, 0.0, 0.2665], ["Ga", 0.25, 0.25, 0.2665], ["Al", 0.0, 0.5, 0.2665], ["Ga", 0.25, 0.75, 0.2665], ["Al", 0.5, 0.0, 0.2665], ["Ga", 0.75, 0.25, 0.2665], ["Al", 0.5, 0.5, 0.2665], ["Ga", 0.75, 0.75, 0.2665], ["As", 0.1246, 0.375, 0.2221], ["As", 0.3754, 0.125, 0.2221], ["As", 0.1246, 0.875, 0.2221], ["As", 0.3754, 0.625, 0.2221], ["As", 0.6246, 0.375, 0.2221], ["As", 0.8754, 0.125, 0.2221], ["As", 0.6246, 0.875, 0.2221], ["As", 0.8754, 0.625, 0.2221], ["Al", 0.0, 0.25, 0.1777], ["Ga", 0.25, 0.0, 0.1777], ["Al", 0.0, 0.75, 0.1777], ["Ga", 0.25, 0.5, 0.1777], ["Al", 0.5, 0.25, 0.1777], ["Ga", 0.75, 0.0, 0.1777], ["Al", 0.5, 0.75, 0.1777], ["Ga", 0.75, 0.5, 0.1777], ["As", 0.1246, 0.125, 0.1333], ["As", 0.3754, 0.375, 0.1333], ["As", 0.1246, 0.625, 0.1333], ["As", 0.3754, 0.875, 0.1333], ["As", 0.6246, 0.125, 0.1333], ["As", 0.8754, 0.375, 0.1333], ["As", 0.6246, 0.625, 0.1333], ["As", 0.8754, 0.875, 0.1333], ["Al", 0.0025, 0.9989, 0.0904], ["Ga", 0.2457, 0.2541, 0.0858], ["Al", 0.0061, 0.4969, 0.0875], ["Ga", 0.253, 0.7414, 0.0883], ["Al", 0.4935, 0.0081, 0.0882], ["Ga", 0.7406, 0.2586, 0.0892], ["Al", 0.5011, 0.4989, 0.0873], ["Ga", 0.7459, 0.7525, 0.0898], ["As", 0.1232, 0.3777, 0.0364], ["As", 0.3659, 0.1281, 0.0404], ["As", 0.1093, 0.8562, 0.0467], ["As", 0.378, 0.6233, 0.0409], ["As", 0.6107, 0.3664, 0.0423], ["As", 0.8868, 0.1401, 0.0514], ["As", 0.6252, 0.8857, 0.0477], ["As", 0.873, 0.6221, 0.0481], ["Al", 0.9652, 0.2662, 0.9958], ["Ga", 0.251, 0.961, 0.0076], ["Al", 0.9591, 0.7625, 0.0006], ["Ga", 0.2726, 0.4846, 0.9916], ["Al", 0.4516, 0.2385, 0.9771], ["Ga", 0.7728, 0.0082, 0.0114], ["Al", 0.4895, 0.7771, 0.0028], ["Ga", 0.766, 0.48, 0.0075], ["O", 0.9488, 0.7323, 0.8679], ["O", 0.9368, 0.9506, 0.8973], ["O", 0.7372, 0.5363, 0.953], ["O", 0.566, 0.7281, 0.9599], ["O", 0.3561, 0.9467, 0.7864], ["In", 0.6673, 0.8373, 0.7012], ["O", 0.7154, 0.4005, 0.6995], ["O", 0.776, 0.2286, 0.8919], ["O", 0.734, 0.7561, 0.8953], ["O", 0.9101, 0.3912, 0.5446], ["O", 0.2399, 0.6737, 0.4922], ["In", 0.8304, 0.451, 0.6521], ["O", 0.4176, 0.5118, 0.7228], ["In", 0.7829, 0.2161, 0.6004], ["O", 0.4614, 0.7985, 0.7179], ["O", 0.6712, 0.6615, 0.7328], ["In", 0.536, 0.4506, 0.611], ["O", 0.706, 0.3951, 0.606], ["O", 0.8957, 0.9156, 0.6311], ["In", 0.1522, 0.5663, 0.8802], ["O", 0.2972, 0.4834, 0.8511], ["O", 0.971, 0.1685, 0.569], ["O", 0.1845, 0.2656, 0.6714], ["In", 0.9631, 0.0959, 0.7778], ["In", 0.7078, 0.3652, 0.9292], ["O", 0.6402, 0.3456, 0.7815], ["Ta", 0.591, 0.7067, 0.5137], ["O", 0.8554, 0.8198, 0.7107], ["O", 0.384, 0.376, 0.9697], ["O", 0.7657, 0.4761, 0.8695], ["O", 0.1946, 0.9616, 0.9477], ["O", 0.2097, 0.4332, 0.7471], ["O", 0.2001, 0.1848, 0.5849], ["In", 0.7945, 0.3059, 0.7488], ["O", 0.5775, 0.9433, 0.9192], ["In", 0.2793, 0.8293, 0.5245], ["Ta", 0.8588, 0.8509, 0.8404], ["In", 0.0624, 0.606, 0.6487], ["O", 0.1474, 0.193, 0.4909], ["O", 0.9879, 0.4823, 0.6919], ["O", 0.2518, 0.5345, 0.9362], ["In", 0.5115, 0.7579, 0.6073], ["In", 0.5951, 0.4845, 0.7371], ["O", 0.3723, 0.8624, 0.4677], ["O", 0.7695, 0.7515, 0.8049], ["O", 0.8487, 0.3545, 0.9815], ["O", 0.7522, 0.9805, 0.8514], ["O", 0.2378, 0.5679, 0.6641], ["In", 0.3207, 0.5175, 0.5163], ["In", 0.0644, 0.2658, 0.6191], ["O", 0.8535, 0.8699, 0.9912], ["Ta", 0.5534, 0.7384, 0.9004], ["O", 0.4876, 0.1073, 0.7657], ["O", 0.8988, 0.2781, 0.6447], ["In", 0.8507, 0.6654, 0.7555], ["In", 0.1918, 0.1469, 0.9345], ["O", 0.6075, 0.903, 0.7622], ["O", 0.8863, 0.8574, 0.4614], ["O", 0.548, 0.113, 0.8457], ["In", 0.6325, 0.1175, 0.9075], ["O", 0.3603, 0.3828, 0.4705], ["O", 0.0258, 0.6236, 0.7575], ["O", 0.7149, 0.6774, 0.4777], ["O", 0.8764, 0.6223, 0.6332], ["O", 0.4007, 0.0817, 0.6225], ["In", 0.8079, 0.7681, 0.6028], ["O", 0.1206, 0.1642, 0.8775], ["Ta", 0.9804, 0.897, 0.6789], ["In", 0.3547, 0.2654, 0.5926], ["O", 0.1491, 0.1301, 0.7752], ["Ta", 0.0296, 0.5017, 0.5501], ["In", 0.1126, 0.0656, 0.5424], ["In", 0.8615, 0.6105, 0.9104], ["In", 0.079, 0.8369, 0.9112], ["In", 0.7717, 0.8978, 0.9324], ["O", 0.8819, 0.347, 0.4588], ["O", 0.7868, 0.1251, 0.7612], ["O", 0.5623, 0.0035, 0.6911], ["In", 0.3711, 0.6706, 0.6859], ["O", 0.1272, 0.0088, 0.6502], ["O", 0.9458, 0.2213, 0.8298], ["O", 0.5186, 0.2299, 0.5685], ["O", 0.8642, 0.4737, 0.7771], ["O", 0.5439, 0.3486, 0.8889], ["O", 0.4748, 0.0815, 0.4963], ["In", 0.6644, 0.0483, 0.7984], ["O", 0.9755, 0.5766, 0.4917], ["O", 0.386, 0.8848, 0.9899], ["O", 0.024, 0.1874, 0.954], ["O", 0.5293, 0.8072, 0.8433], ["O", 0.1015, 0.9016, 0.5024], ["O", 0.0003, 0.0289, 0.7161], ["O", 0.0807, 0.4277, 0.8129], ["In", 0.1582, 0.1245, 0.7105], ["In", 0.5802, 0.1261, 0.6424], ["In", 0.6109, 0.4348, 0.8379], ["O", 0.4374, 0.7553, 0.5481], ["O", 0.353, 0.8246, 0.6385], ["O", 0.501, 0.57, 0.4935], ["In", 0.7803, 0.9821, 0.5078], ["O", 0.354, 0.7047, 0.7885], ["O", 0.6578, 0.8281, 0.636], ["In", 0.9365, 0.1404, 0.8931], ["O", 0.9581, 0.9265, 0.8042], ["O", 0.3905, 0.7832, 0.9057], ["O", 0.8423, 0.8434, 0.5453], ["O", 0.1569, 0.4354, 0.5242], ["O", 0.3713, 0.143, 0.9414], ["In", 0.3923, 0.9563, 0.9278], ["O", 0.5294, 0.5828, 0.8862], ["O", 0.0704, 0.4542, 0.6068], ["O", 0.3123, 0.0126, 0.6982], ["O", 0.5021, 0.6079, 0.6429], ["O", 0.2357, 0.9443, 0.5727], ["O", 0.1808, 0.7455, 0.869], ["O", 0.5939, 0.2319, 0.9576], ["O", 0.4328, 0.3315, 0.6486], ["O", 0.7649, 0.063, 0.9564], ["O", 0.9943, 0.4882, 0.8929], ["Ta", 0.0389, 0.4577, 0.7498], ["Ta", 0.2809, 0.9727, 0.6311], ["In", 0.4022, 0.456, 0.9067], ["O", 0.3875, 0.444, 0.5711], ["In", 0.9752, 0.7558, 0.5124], ["O", 0.9451, 0.0666, 0.4936], ["In", 0.9691, 0.2502, 0.5063], ["O", 0.6558, 0.6766, 0.5656], ["O", 0.3323, 0.9963, 0.8643], ["O", 0.7172, 0.1183, 0.5494], ["O", 0.3289, 0.2379, 0.824], ["O", 0.0866, 0.7752, 0.6721], ["In", 0.1464, 0.2585, 0.8225], ["In", 0.9111, 0.4053, 0.8401], ["Ta", 0.4419, 0.9672, 0.733], ["In", 0.2971, 0.4048, 0.6869], ["Ta", 0.3985, 0.0932, 0.8208], ["In", 0.3354, 0.5263, 0.7884], ["O", 0.9976, 0.7119, 0.9511], ["O", 0.6044, 0.8775, 0.5], ["O", 0.5911, 0.3374, 0.4938], ["O", 0.7024, 0.1304, 0.471], ["In", 0.3318, 0.8133, 0.84], ["O", 0.0358, 0.6671, 0.5663], ["O", 0.5296, 0.5483, 0.7964], ["In", 0.5578, 0.732, 0.786], ["Ta", 0.5863, 0.1879, 0.5168], ["O", 0.9794, 0.2938, 0.7447]]}, "definitions": "The barrier for holes is the channel's valence edge less the insulator's, and that for electrons is the insulator's conduction edge less the channel's. By our own rule, the glass's valence edge passes over one filled level for every 20 anions, which in oxides usually puts it 0.2 to 0.7 eV under the highest, and with nitrogen can put it further. Its conduction edge passes over up to as many empty levels that are spread over fewer than ten atoms.", "notes_on_the_results": {"why_null": "Most of this design's stacks have no gap, so charge can cross their interfaces and pin the line-up. The mean barriers are left null, as are those of each stack with no gap."}, "run_times": ["r²SCAN and HSE06 on the channel's crystal in our DFT code (8 atoms): 41 s on 16 vCPUs (AMD EPYC).", "melt, quench and vibrations of the glass with PET-MAD, 6 runs (108 atoms): 2,632 to 2,988 s each on 4 vCPUs (AMD EPYC).", "r²SCAN relaxation of the glass in our DFT code, 6 runs (108 atoms): 119 to 1,068 s each on 16 vCPUs (AMD EPYC, Intel Xeon).", "levels of the glass in our DFT code, once with HSE06 and twice with dielectric-dependent PBE0, 6 runs (108 atoms): 270 to 510 s each on 16 vCPUs (AMD EPYC, Intel Xeon).", "melt and quench of the insulator on the channel with PET-MAD, 10 runs (235 atoms): 576 to 1,310 s each on 16 vCPUs (AMD EPYC, Intel Xeon).", "r²SCAN relaxation of the stack in our DFT code, 10 runs (235 atoms): 218 to 436 s each on 16 vCPUs (AMD EPYC, Intel Xeon)."]}